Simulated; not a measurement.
{"formula": "CsSb2S4", "space_group": "P-1", "property": "Bader charges", "method": {"name": "r²SCAN+rVV10, with Bader's analysis of the density", "program": "our DFT code", "known_error": "In our tests on over 100 crystals, our DFT code's and VASP's mean charges of an element differed by 0.01 e in the median, and by about 0.3 e at most, in perchlorates, where our DFT code's match a calculation with all the electrons."}, "notes": ["Sites are numbered by element in the order of the structure's list, and are given only where an element's atoms differ by 0.05 e or more.", "A Bader charge is not an oxidation state: in a salt it's usually smaller, and in an alloy it also counts how the atoms share the space.", "Our own script averages the atoms' charges, and gives any maximum of the density on a bond between two like atoms of a non-metal or metalloid to those atoms.", "The values leave out spin–orbit coupling.", "The remaining notes are on the crystal's structure and ground state.", "The gap in r²SCAN+rVV10 is typically 20 to 30% too narrow, by our tests."], "structure": {"cell": {"a": 6.383, "b": 6.738, "c": 9.598, "alpha": 80.46, "beta": 88.55, "gamma": 75.43}, "sites": [["Cs", "2i", 0.177, 0.1653, 0.0667], ["Sb", "2i", 0.1612, 0.1842, 0.5468], ["Sb", "2i", 0.4195, 0.5952, 0.6763], ["S", "2i", 0.0863, 0.4779, 0.7154], ["S", "2i", 0.2068, 0.8445, 0.4072], ["S", "2i", 0.3142, 0.928, 0.7644], ["S", "2i", 0.4084, 0.577, 0.0759]], "relaxed_in": "r²SCAN+rVV10", "starting_structure": "a calculated one from the Materials Project"}, "values": {"mean_charges_e": {"Cs": 0.82, "Sb": 1.22, "S": -0.81}, "charges_of_unlike_sites_e": {"S1": -0.91, "S2": -0.91, "S3": -0.91, "S4": -0.53}, "mean_basin_volumes_Å3": {"Cs": 35.3, "Sb": 23.5, "S": 28.7}}, "ground_state": {"method": "r²SCAN+rVV10", "program": "our DFT code", "energy_above_hull_meV_per_atom": 0, "magnetic_order": "none"}, "run_times": {"this_property": ["Our DFT code, r²SCAN+rVV10 single point with Bader charges (14 atoms, 120 k-points): 19 s on 16 vCPUs (AMD EPYC)."]}}